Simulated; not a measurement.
{"formula": "SrHfWO6", "space_group": "P-31c", "property": "Bader charges", "method": {"name": "r²SCAN, with Bader's analysis of the density", "program": "our DFT code", "known_error": "In our tests on over 100 crystals, our DFT code's and VASP's mean charges of an element differed by 0.01 e in the median, and by about 0.3 e at most, in perchlorates, where our DFT code's match a calculation with all the electrons."}, "notes": ["A Bader charge is not an oxidation state: in a salt it's usually smaller, and in an alloy it also counts how the atoms share the space.", "Our own script averages the atoms' charges, and gives any maximum of the density on a bond between two like atoms of a non-metal or metalloid to those atoms.", "The values leave out spin–orbit coupling.", "The remaining notes are on the crystal's structure and ground state.", "In a wide-gap oxide of Ti, V, Nb, Ta, Mo or W, the gap in r²SCAN is typically 0 to 15% below the measured edge of absorption, by our tests."], "values": {"mean_charges_e": {"Sr": 1.72, "Hf": 2.7, "W": 3.15, "O": -1.26}, "mean_basin_volumes_Å3": {"Sr": 17.8, "Hf": 10.1, "W": 8.6, "O": 15.7}}, "structure": {"cell": {"a": 5.354, "c": 10.536}, "sites": [["Sr", "2b", 0, 0, 0], ["Hf", "2c", "1/3", "2/3", 0.25], ["W", "2d", "2/3", "1/3", 0.25], ["O", "12i", 0.021, 0.3894, 0.6467]], "relaxed_in": "r²SCAN", "starting_structure": "a calculated one from the Alexandria database"}, "ground_state": {"method": "r²SCAN", "program": "our DFT code", "energy_above_hull_meV_per_atom": 101, "magnetic_order": "none"}, "run_times": {"this_property": ["Our DFT code, r²SCAN single point with Bader charges (18 atoms, 196 k-points): 27 s on 4 vCPUs (AMD EPYC)."]}}